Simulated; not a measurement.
{"formula": "Si0.75Cr0.25Se2", "space_group": "P2_1/c", "property": "random alloy", "of": {"alloy": "Si1-xCrxSe2", "x": 0.25}, "method": {"name": "r²SCAN+rVV10 on a special quasirandom cell of 48 atoms, at 0 K and without the entropy of mixing; the gap is HSE06's without spin–orbit coupling, from that cell's highest filled level to its lowest empty one", "program": "The DFT code, and icet 4.0 for the arrangement", "known_error": "In our tests on 44 magnetic insulators of 3d metals, HSE06 missed the measured gap, mostly an edge of absorption, by 0.7 eV on average, and was usually too wide."}, "notes": ["The gap is that of one small arrangement, whose outermost levels may lie on a few atoms, so it can differ in a larger cell.", "Without a U, r²SCAN's gap in a compound with moments on an open d shell can be several times too narrow, or missing.", "HSE06 can hold up the moments of an open d shell, and open a false gap in a compound that is really a metal, or make a real gap far too wide.", "r²SCAN+rVV10 can choose the wrong magnetic order for an end member, or give one to a crystal that really has none.", "The cell holds only 4 Cr atoms, so it is a rough stand-in for a random alloy.", "The distances are means over each shared site's 4 nearest atoms.", "Cr is spread evenly over 2 kinds of site, though real atoms may prefer one."], "caution": "Some of these results are doubtful; see the notes after them.", "structure": {"cell": {"a": 6.401, "b": 16.516, "c": 6.26, "beta": 103.16}, "sites": [[{"Si": 0.75, "Cr": 0.25}, "4e", 0.1291, 0.0645, 0.1285], [{"Si": 0.75, "Cr": 0.25}, "4e", 0.3812, 0.1955, 0.3763], ["Se", "4e", 0.0101, 0.0512, 0.7558], ["Se", "4e", -0.016, 0.6834, 0.246], ["Se", "4e", 0.5142, 0.1898, 0.7507], ["Se", "4e", 0.4929, 0.0749, 0.2566]], "relaxed_in": "r²SCAN+rVV10", "starting_structure": "one between the relaxed SiSe2 and CrSe2, both begun in the structure of SiSe2, which is a calculated one from the Materials Cloud three-dimensional crystals database, as copied in the data set Massive Atomic Diversity"}, "values": {"band_gap_eV": 0.74, "mixing_energy_meV_per_atom": 10.0, "interaction_parameter_eV_per_shared_site": 0.16, "formation_energy_eV_per_atom": -0.445, "net_spin_moment_μB_per_atom": 0.17, "mean_sizes_of_spin_moments_in_atomic_spheres_μB": {"Cr": 2.23}, "density_g_per_cm3": 3.96, "volume_Å3_per_atom": 26.85, "volume_above_vegards_law_percent": -0.2, "mean_nearest_neighbour_distances_Å": {"Si–Se": 2.29, "Cr–Se": 2.33}}, "ground_state": {"method": "r²SCAN+rVV10", "program": "dft", "energy_above_hull_meV_per_atom": 107}, "notes_on_the_results": {"notes": ["Those differ slightly, which adds to the error of any difference between the runs, and can by itself fail a check.", "CrSe2 keeps this space group, but differs much from SiSe2 in its atoms' places or its cell's shape, and the mixing energy and Vegard's law are taken from that form.", "Among measured and predicted phases the hull is of another form of SiSe2 (P2_1/c), Cr2Se3 (R-3) and Se, and lies 97 meV per atom below those end members.", "The cell's spins were started in the ferromagnetic order that was found for CrSe2. No other start was tried, so a lower state may exist, and a real alloy's spins may be disordered. The mixing energy is taken from each end member's own lowest state, which for SiSe2 has no moments.", "Of its spins, 2 of the 2 on Se ended against the net moment, and none had turned over.", "The structure is the supercell's average, in SiSe2's symmetry, and the atoms lie up to 0.12 Å from its sites. A learned potential took the relaxation's first steps, and DFT finished it.", "The formation energy is relative to antiferromagnetic bcc Cr, diamond Si and trigonal Se.", "The SiSe₂ on the hull lies 15 meV per atom below a measured form, which is in space group Ibam (COD 2107125)."]}, "run_times": {"this_property": ["The learned potential PET-MAD, first guess at the structure, which DFT may not use (24 atoms): 15 s on 4 vCPUs (AMD EPYC).", "r²SCAN+rVV10 single point (24 atoms, 16 k-points, spin-polarised): 15 s on 16 vCPUs (AMD EPYC).", "r²SCAN+rVV10 relaxation (24 atoms, 16 k-points, 9 steps): 30 s on 16 vCPUs (Intel Xeon).", "r²SCAN+rVV10 relaxation (24 atoms, 64 k-points, 2 steps): 4 s on one H100 GPU.", "r²SCAN+rVV10 single point with band energies (24 atoms, 16 k-points, bands at 63 k-points): 3 s on one H100 GPU.", "r²SCAN+rVV10 single point with band energies (24 atoms, 16 k-points, bands at 12 k-points): 43 s on 4 vCPUs (Intel Xeon).", "r²SCAN+rVV10 single point with band energies (24 atoms, 16 k-points, bands at 30 k-points): 47 s on 16 vCPUs (Intel Xeon).", "The learned potential PET-OMat, first guess at the structure, which DFT may not use (24 atoms): 16 s on 4 vCPUs (AMD EPYC).", "r²SCAN+rVV10 single point, 93 runs: from 9 s (24 atoms, 60 k-points, light settings) to 8.9 min (48 atoms, 90 k-points, spin-polarised) on 16 vCPUs, summing to 93 min.", "r²SCAN+rVV10 relaxation, 27 runs: from 28 s (24 atoms, 24 k-points, spin-polarised, 4 steps) to 11 min (24 atoms, 64 k-points, spin-polarised, 18 steps) on 16 vCPUs, summing to 72 min.", "r²SCAN+rVV10 single point, 6 runs (spin-polarised, light settings): from 5.8 min (24 atoms, 60 k-points) to 15 min (48 atoms, 36 k-points) on 16 vCPUs, summing to 56 min.", "r²SCAN+rVV10 single point, 6 runs (spin-polarised, light settings): from 7.5 min (48 atoms, 36 k-points) to 17 min (24 atoms, 60 k-points) on 32 vCPUs, summing to 77 min.", "r²SCAN+rVV10 single point, with its SCF unconverged, 2 runs (24 atoms, 60 k-points, spin-polarised, light settings): 7.3 to 13 min each on 16 vCPUs (AMD EPYC).", "r²SCAN+rVV10 single point with band energies, 4 runs (spin-polarised): from 2.4 min (24 atoms, 168 k-points, bands at 148 k-points) to 31 min (48 atoms, 90 k-points, bands at 112 k-points) on 16 vCPUs, summing to 41 min.", "The learned potential PET-OMat, relaxations of the shaken end members, with the choice of their supercell (48 atoms): 1.8 min on 4 vCPUs (AMD EPYC).", "icet and the learned potential PET-OMat, search for a special quasirandom structure, and its relaxation to start DFT from (48 atoms): 2.5 min on 4 vCPUs (AMD EPYC).", "r²SCAN+rVV10 relaxation, unconverged (48 atoms, 36 k-points, spin-polarised, 6 steps): 4.6 min on 16 vCPUs (AMD EPYC).", "HSE06 single point with band energies (48 atoms, 4 k-points, bands at 3 k-points, spin-polarised): 5.2 min on 32 vCPUs (Intel Xeon).", "PBEsol+U single point, 6 runs (48 atoms, 4 k-points, spin-polarised): 14 to 33 s each on 16 vCPUs, summing to 2.0 min.", "PBEsol+U search for the lowest filling of the orbitals (48 atoms, 4 k-points, spin-polarised, light settings): 3.2 min on 16 vCPUs (AMD EPYC).", "HSE06 single point (48 atoms, 4 k-points, spin-polarised): 4.2 min on 32 vCPUs (Intel Xeon).", "Together these used 124 vCPU-hours and 7 s of an H100.", "Its runs, timed or not, include those on its pure end members."]}}